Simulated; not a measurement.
{"defect": "interstitial O", "place": "5.1 Å into the amorphous Al₂O₃ from interface 1, amorphous InGaZn₄O₇ under amorphous Al₂O₃", "stack": "amorphous Al₂O₃ on amorphous InGaZn₄O₇", "series": ["interstitial O in a stack of amorphous Al₂O₃ on amorphous InGaZn₄O₇, by its depth at interface 1, amorphous InGaZn₄O₇ under amorphous Al₂O₃"], "model": "The clean cell has 273 atoms and is 11.0 × 11.0 Å in the plane. It repeats 14 Å of amorphous InGaZn₄O₇ and 11 Å of amorphous Al₂O₃, with no vacuum. The periodic stack has 14 Å of amorphous InGaZn₄O₇ and 11 Å of amorphous Al₂O₃, with two abrupt interfaces and no hydrogen. Both glasses were melted and quenched together, with walls to keep their cations from mixing, on the learned potential NEP89, and then annealed on the learned potential PET-MAD, while a restraint kept the layers from polarising along the normal. This one was chosen from 10 that r²SCAN relaxed, by their energies, gaps, built-in fields and odd coordinations. r²SCAN aged it by keeping whichever of 490 local disturbances lowered it, and relaxed its atoms and its period at a fixed area. The disorder of so small a cell leaves a built-in field of about 0.6 V/nm in the amorphous Al₂O₃, in r²SCAN. It is one model of many possible local structures.", "method": "Plane-wave PAW DFT in our DFT code, with waves that fade out about a cutoff of 510 eV and end at 561, the one k-point (¼, ¼, ¼) and 0.01 eV of Gaussian smearing. The meta-GGA r²SCAN and the screened hybrid HSE06 each relaxed all the atoms, at a fixed lattice. The learned potential PET-MAD, which knows no charge, relaxed 122 starts near this site and proposed 32 forms. Rough neutral single points, and then the relaxed states' orbitals, suggested which charges could be stable with the Fermi level between about -0.2 and 4.1 eV on HSE06's scale below. No charge past ±4 was tried, nor past ±2 in a cell that differs from the clean one only by an O atom or an added H. r²SCAN relaxed the likeliest forms, and some that were built by rule, with the charge +1, 0, −1 or −2. In each charge that it held, it also relaxed any new form among the lowest two that another learned potential found from those forms and 32 or more distortions. That search had two rounds, whose starts and forms are counted together, repeats included. The second had more and other distortions, and handed up to twice as many forms to r²SCAN. HSE06 relaxed the lowest of them and further starts, with the charge +1, 0, −1 or −2. Each charge's lowest state was then solved again, in every functional, with a free spin and a search for lower electronic states. A charge counts only if it stays at the defect. Its periodic images are removed by this study's own solution of Komsa and Pasquarello's model, with a Gaussian charge and a fitted dipole between layers of calculated permittivity, lined up at the far atoms. As a check, HSE06 relaxed each state again in a cell of twice the area, without that search. A layer's band edges are calculated apart, in the same functional on a k-mesh, and lined up by the potential at its inner atoms. They are the bulk material's, and lack a thin layer's confinement, though a monolayer's are those of the lone sheet. A crystal's have r²SCAN's shift from spin–orbit coupling, which nothing else has, and a glass's lie in the tails of its bands. No energy has vibrations or temperature.", "known_errors": "Against 10 measured levels of dangling bonds at Si and SiC under SiO₂, HSE06 was 0.58 eV off on average (28% of the gap). That failed our check, as it did no better between like cases than predicting no change. On Si its +1/0 levels were on average 0.31 eV too low (28%), and its 0/−1 levels 0.13 eV too high (12%). On SiC those of a C adatom over a second-layer C, which may not be the measured centre, were 2.01 eV too high (62%). Against 46 measured levels of main-group defects in bulk crystals, placed in the middle of such stacks' channels, HSE06 gave a value for 43, and was 0.13 eV off on average (7% of the gap). That missed our marks, but beat predicting no change between like cases. Against 24 measured levels of transition metals placed likewise, HSE06 was 0.18 eV off on average (13% of the gap). That passed our check. Against 9 measured levels in insulators, which are less surely assigned, HSE06 gave a value for 7, and was 0.54 eV off on average (8% of the insulator's calculated gap), mostly too low. That missed our marks, but beat predicting no change between like cases. Against 36 measured valence offsets at insulators, HSE06 was 0.73 eV off on average (36% of their size), mostly too low. That missed our marks, but beat predicting no change between like cases. HSE06's isotropic hyperfine couplings were a median of 22% from 9 measured ones. That missed our marks, but beat predicting no change between like cases. A 4×4 k-mesh moved r²SCAN's formation energies of seven defects by up to 0.03 eV (about 1%) in a stack on Si that is 12 Å wide, and a Si vacancy's by 0.18 eV (about 5%) in one of 11 Å. The search for forms had one round unless the method says two, and it can miss a lower one, above all in a glass. After one round, a harder search put some charge over 0.1 eV lower in r²SCAN in 18 of 70 random defects, by 0.55 eV on average (19% of those formation energies) and up to 1.3. After two, a third round did so in 8 of 50 others, by 0.47 eV on average (23% of those formation energies) and up to 1.0. A state with fewer than two unpaired electrons had our DFT code's light search for lower electronic states, and its standard one lowered none of 180 such states. In 139 defects, VASP's r²SCAN levels on the same structures differed by 0.02 eV on average (0.8% of the first layer's HSE06 gap).", "notes": ["In HSE06's charge 0 and −1 the added atom has pushed one of the stack's own over 2 Å away. The place given is the added atom's, and the trap may lie several Å from it.", "A cell of twice the area moves HSE06's energy of charge −2 by -0.15 eV, so the values aren't converged to better than that.", "The defect may have further levels in its own layer's wider gap, since a charge whose orbital lies in the bands of amorphous InGaZn₄O₇ can't be kept on it here."], "conventions": "Edges, levels and orbitals count from each functional's own valence edge of amorphous InGaZn₄O₇, where that layer comes nearest to the defect. A formation energy has the Fermi level there, and exchanges atoms with O₂ molecules. Atoms keep their numbers in the clean stack. The near atoms' places count from the defect's centre, with z across the layers. Each is at its periodic image nearest that, so a bond may cross the cell's edge. An IAO charge is an atom's charge in our DFT code's intrinsic atomic orbitals. A distortion includes any shift of whole layers against each other, which so small a cell can exaggerate.", "band_edges_eV": {"HSE06": {"amorphous InGaZn₄O₇": {"valence": 0.0, "conduction": 2.47}, "amorphous Al₂O₃": {"valence": -0.14, "conduction": 5.3}}, "HISS": {"amorphous InGaZn₄O₇": {"valence": 0.0, "conduction": 3.4}, "amorphous Al₂O₃": {"valence": -0.24, "conduction": 6.27}}, "TASK": {"amorphous InGaZn₄O₇": {"valence": 0.0, "conduction": 2.25}, "amorphous Al₂O₃": {"valence": -0.29, "conduction": 5.83}}, "r²SCAN": {"amorphous InGaZn₄O₇": {"valence": 0.0, "conduction": 1.32}, "amorphous Al₂O₃": {"valence": -0.17, "conduction": 4.2}}}, "lowest held charges as the Fermi level rises through the gap of amorphous InGaZn₄O₇": {"HSE06": ["0", "−1", "−2"], "HISS": ["0", "−2"], "TASK": ["0", "−1", "−2"], "r²SCAN": ["0", "−1", "−2"]}, "charge_transition_levels": [{"charges": "0/−1", "eV": {"HSE06": 1.89, "HISS": 2.5, "TASK": 0.61, "r²SCAN": 0.73}, "against amorphous InGaZn₄O₇": {"in the gap": ["HSE06", "HISS", "TASK", "r²SCAN"]}, "in_HSE06": {"both_charges_can_be_the_lowest": true, "mass_weighted_distortion_angstrom_root_u": 17.5, "note": "The two charges differ in their bonds, so the distortion and any relaxation energy include that rebonding, which may have a barrier.", "from the edges of amorphous InGaZn₄O₇, eV": {"over_valence": 1.89, "under_conduction": 0.58}, "from the edges of amorphous Al₂O₃, eV": {"over_valence": 2.04, "under_conduction": 3.4}, "eV in a cell of twice the area": 1.87}}, {"charges": "−1/−2", "eV": {"HSE06": 1.95, "HISS": 2.36, "TASK": 1.13, "r²SCAN": 1.26}, "against amorphous InGaZn₄O₇": {"in the gap": ["HSE06", "HISS", "TASK", "r²SCAN"]}, "in_HSE06": {"both_charges_can_be_the_lowest": true, "mass_weighted_distortion_angstrom_root_u": 4.3, "note": "The two charges differ in their bonds, so the distortion and any relaxation energy include that rebonding, which may have a barrier.", "from the edges of amorphous InGaZn₄O₇, eV": {"over_valence": 1.95, "under_conduction": 0.52}, "from the edges of amorphous Al₂O₃, eV": {"over_valence": 2.09, "under_conduction": 3.34}, "at the fixed atoms of charge −2": {"vertical_level_eV": 0.54, "relaxation_energy_eV": 1.41}, "eV in a cell of twice the area": 1.86}}], "U = E(q+1) + E(q−1) − 2E(q), in eV, by q": {"−1": {"HSE06": 0.06, "HISS": -0.14, "TASK": 0.52, "r²SCAN": 0.53}}, "charge_states": [{"charge": "0", "formation_energy_eV": {"HSE06": 1.29, "HISS": 1.25, "r²SCAN": 1.16}, "in_HSE06": {"net_spin_moment_mu_B": 0, "atoms": [{"atom": "O274", "bonds_angstrom": {"Al160": 1.747, "Al174": 1.837, "Al190": 1.858}, "bond_angles_degrees": [113.3, 122.2, 122.9], "iao_charge": -0.89}, {"atom": "Zn60", "bonds_angstrom": {"O110": 1.944, "O93": 1.951, "O79": 1.986, "O253": 2.161}, "bond_angles_degrees": [82.4, 84.7, 110.2, 114.2, 124.2, 124.6], "iao_charge": 1.47, "iao_charge_in_the_clean_stack": 1.47}, {"atom": "O80", "bonds_angstrom": {"Ga7": 1.855, "Zn37": 1.934, "Zn66": 1.947}, "bond_angles_degrees": [112.8, 113.7, 133.5], "iao_charge": -1.16, "iao_charge_in_the_clean_stack": -1.16}, {"atom": "Al145", "bonds_angstrom": {"O250": 1.804, "O264": 1.859, "O214": 1.887, "O127": 1.908, "O130": 1.968, "O126": 2.014}, "iao_charge": 1.23, "iao_charge_in_the_clean_stack": 1.28}, {"atom": "O268", "bonds_angstrom": {"O250": 1.411, "Al160": 1.798, "Al193": 1.976}, "bond_angles_degrees": [99.2, 115.8, 132.0], "iao_charge": -0.42, "iao_charge_in_the_clean_stack": -0.9}, {"atom": "Al160", "bonds_angstrom": {"O220": 1.742, "O274": 1.747, "O134": 1.753, "O268": 1.798}, "bond_angles_degrees": [102.1, 102.2, 104.1, 108.1, 115.2, 123.9], "iao_charge": 1.38, "iao_charge_in_the_clean_stack": 1.37}, {"atom": "O250", "bonds_angstrom": {"O268": 1.411, "Al182": 1.8, "Al145": 1.804}, "bond_angles_degrees": [110.5, 117.9, 124.1], "iao_charge": -0.45, "iao_charge_in_the_clean_stack": -0.88}, {"atom": "Al174", "bonds_angstrom": {"O243": 1.818, "O246": 1.822, "O274": 1.837, "O211": 1.849, "O213": 1.87}, "iao_charge": 1.31, "iao_charge_in_the_clean_stack": 1.32}], "new_bonds_angstrom": {"O130–Al145": 1.97, "Al145–O250": 1.8, "Al160–O274": 1.75, "Al174–O274": 1.84, "Al175–O214": 2.12, "Al182–O250": 1.8, "Al190–O274": 1.86, "Al193–O268": 1.98, "O250–O268": 1.41}, "broken_bonds_angstrom": {"Zn60–O80": 2.82, "Al145–O268": 2.76, "Al160–O250": 2.46, "Al174–O250": 5.08, "Al182–O268": 2.84, "Al190–O250": 3.71}, "largest_move_of_a_host_atom_angstrom": {"within 5 Å": 3.34, "beyond": 0.42}, "included_correction_for_periodic_images_eV": 0.0, "near_atoms_angstrom": {"O274": [0.0, 0.0, 0.0], "Al160": [-1.72, 0.29, -0.14], "Al174": [0.95, -0.91, -1.28], "Al190": [0.93, 0.19, 1.6], "O243": [0.82, -2.32, -0.15], "O272": [0.07, -1.12, 2.39], "O73": [1.08, 2.25, -1.01], "O220": [-1.79, 1.46, -1.42], "O213": [0.25, 0.08, -2.71], "O263": [0.58, 1.87, 1.92], "Al162": [-0.2, 1.71, -2.17], "O268": [-2.15, 1.11, 1.4], "Al171": [-0.14, -2.51, 1.34], "O196": [2.59, -0.31, 1.32], "O246": [2.61, -0.19, -1.52], "Al183": [0.58, 2.98, 0.53], "O134": [-2.92, -0.99, -0.22], "O250": [-2.75, 0.03, 2.08], "O211": [1.15, -2.25, -2.55], "Al193": [-1.16, 2.39, 2.53], "O214": [-1.33, 1.07, 3.9], "Al182": [-4.01, -1.04, 1.36], "Al145": [-2.98, 0.17, 3.86], "O126": [-1.86, -1.44, 4.3], "O127": [-4.29, -1.12, 3.35], "O264": [-4.23, 1.55, 3.75], "O130": [-3.04, 0.15, 5.83], "Ga7": [-2.09, 0.8, 9.17], "Zn37": [-2.83, -2.26, 8.92], "O80": [-3.47, -0.44, 9.05], "Zn66": [-5.41, -0.29, 9.06], "O110": [5.11, 0.01, 11.05], "O79": [-4.27, -2.77, 11.15], "Zn60": [-4.29, -0.87, 11.71], "O253": [-4.47, -1.66, -11.81], "O93": [-2.77, 0.07, 12.5]}}, "change of HSE06's formation energy in a cell of twice the area, eV": -0.04, "higher_forms_without_the_electronic_search": {"HSE06": [{"eV_higher": 0.07, "net_spin_moment_mu_B": 0, "new_bonds_angstrom": {"O133–O250": 1.42, "Al160–O274": 1.83, "Al171–O250": 1.78, "Al174–O274": 1.88, "Al190–O274": 1.85}, "broken_bonds_angstrom": {"O133–Al171": 2.7, "Al174–O250": 3.41, "Al190–O250": 3.45}}], "r²SCAN": [{"eV_higher": 0.1, "net_spin_moment_mu_B": 0, "new_bonds_angstrom": {"O133–O250": 1.45, "Al160–O274": 1.84, "Al171–O250": 1.79, "Al174–O274": 1.88, "Al190–O274": 1.85}, "broken_bonds_angstrom": {"O133–Al171": 2.71, "Al174–O250": 3.39, "Al190–O250": 3.43}}, {"eV_higher": 0.15, "net_spin_moment_mu_B": 0, "new_bonds_angstrom": {"Al160–O274": 1.8, "Al171–O250": 1.8, "Al174–O274": 1.89, "Al190–O274": 1.83, "O243–O250": 1.54}, "broken_bonds_angstrom": {"Al160–O250": 2.74, "Al190–O250": 3.47}}, {"eV_higher": 0.18, "net_spin_moment_mu_B": 0, "new_bonds_angstrom": {"Al171–O250": 1.97, "Al174–O274": 1.89, "Al190–O274": 1.95, "O250–O274": 1.49}, "broken_bonds_angstrom": {"Al174–O250": 2.33, "Al190–O250": 2.87}}, {"eV_higher": 0.31, "net_spin_moment_mu_B": 0, "new_bonds_angstrom": {"O73–O274": 1.5, "O101–Al186": 2.05, "Al181–O274": 1.91, "Al183–O274": 1.89}, "broken_bonds_angstrom": {"O73–Al181": 2.82, "O101–Al149": 2.85}}, {"eV_higher": 0.41, "net_spin_moment_mu_B": 0, "new_bonds_angstrom": {"Al183–O274": 1.92, "O244–O274": 1.48}}, {"eV_higher": 0.44, "net_spin_moment_mu_B": 2, "new_bonds_angstrom": {"Al160–O274": 1.97, "Al171–O250": 1.88, "Al174–O274": 1.92, "Al190–O274": 1.88}, "broken_bonds_angstrom": {"Al190–O250": 3.37}}, {"eV_higher": 0.69, "net_spin_moment_mu_B": 0, "new_bonds_angstrom": {"Zn34–O143": 2.23, "O70–Al164": 2.01, "O73–O274": 1.48, "O87–Al192": 1.99, "O101–Al186": 1.91, "Al148–O246": 1.89, "Al162–O203": 1.98, "Al171–O250": 2.06, "Al174–O274": 1.96, "Al190–O274": 1.96}, "broken_bonds_angstrom": {"Zn34–O222": 2.45, "O73–Al181": 3.12, "O101–Al149": 2.91, "Al158–O246": 2.85, "Al190–O238": 2.89}}]}}, {"charge": "−1", "formation_energy_eV": {"HSE06": 3.18, "HISS": 3.74, "r²SCAN": 1.88}, "in_HSE06": {"net_spin_moment_mu_B": 1, "atoms": [{"atom": "O274", "bonds_angstrom": {"Al190": 1.789, "Al174": 1.869, "Al160": 1.888}, "bond_angles_degrees": [105.5, 112.9, 121.0], "iao_charge": -0.88}, {"atom": "O250", "bonds_angstrom": {"Al160": 1.841, "Al171": 1.848}, "bond_angles_degrees": [109.9], "iao_charge": -0.6, "iao_charge_in_the_clean_stack": -0.88}, {"atom": "O243", "bonds_angstrom": {"Al174": 1.823, "Al171": 1.884, "Al194": 1.956}, "bond_angles_degrees": [96.4, 114.6, 117.6], "iao_charge": -0.77, "iao_charge_in_the_clean_stack": -0.89}, {"atom": "Al174", "bonds_angstrom": {"O243": 1.823, "O246": 1.855, "O274": 1.869, "O211": 1.875, "O213": 1.879}, "iao_charge": 1.28, "iao_charge_in_the_clean_stack": 1.32}, {"atom": "Al190", "bonds_angstrom": {"O196": 1.761, "O263": 1.78, "O272": 1.781, "O274": 1.789, "O238": 2.249}, "iao_charge": 1.32, "iao_charge_in_the_clean_stack": 1.33}], "new_bonds_angstrom": {"Al160–O274": 1.89, "Al171–O250": 1.85, "Al174–O274": 1.87, "Al190–O274": 1.79}, "broken_bonds_angstrom": {"Al174–O250": 2.33, "Al190–O250": 3.47}, "largest_move_of_a_host_atom_angstrom": {"within 5 Å": 2.05, "beyond": 0.14}, "hirshfeld_spins": {"O250": 0.55, "O243": 0.29, "O134": 0.1}, "hyperfine_couplings_MHz": [{"atom": "O250", "isotope": "O-17", "isotropic": -36.8, "principal_values": [-239.0, 63.6, 64.9]}, {"atom": "O243", "isotope": "O-17", "isotropic": -25.6, "principal_values": [-130.8, 26.9, 27.0]}, {"atom": "O134", "isotope": "O-17", "isotropic": -13.6, "principal_values": [-50.6, 4.8, 4.9]}, {"atom": "Al171", "isotope": "Al-27", "isotropic": -37.0, "principal_values": [-38.4, -37.7, -34.8]}], "localised_orbitals": [{"eV": 0.26, "spin": "down", "filling": 1.0, "share_on_the_near_atoms": 0.79, "largest_shares": {"O274": 0.28, "O250": 0.17, "O243": 0.15, "O73": 0.12}}, {"eV": 3.13, "spin": "down", "filling": 0.0, "share_on_the_near_atoms": 0.84, "largest_shares": {"O250": 0.52, "O243": 0.27, "O134": 0.09}}], "included_correction_for_periodic_images_eV": 0.1, "near_atoms_angstrom": {"O274": [0.14, 0.26, 0.03], "Al160": [-1.71, -0.11, -0.07], "Al174": [0.94, -0.86, -1.23], "Al190": [1.0, 0.25, 1.61], "O250": [-1.01, -1.79, -0.36], "O243": [1.14, -2.26, -0.08], "O220": [-1.85, 1.26, -1.27], "O272": [0.09, -1.1, 2.34], "Al162": [-0.28, 1.64, -2.02], "O213": [0.24, 0.08, -2.7], "Al171": [-0.24, -2.43, 1.19], "O73": [1.07, 2.35, -1.05], "O263": [0.81, 1.99, 1.96], "O196": [2.66, -0.27, 1.34], "O268": [-2.61, 0.1, 1.5], "O246": [2.62, -0.12, -1.52], "Al183": [0.61, 2.98, 0.51], "O134": [-3.25, -1.04, -0.5], "O211": [1.14, -2.21, -2.52], "O238": [1.67, 0.18, 3.75], "Al194": [1.3, -3.65, -1.44]}}, "change of HSE06's formation energy in a cell of twice the area, eV": -0.07, "higher_forms_without_the_electronic_search": {"r²SCAN": [{"eV_higher": 0.06, "net_spin_moment_mu_B": 1, "new_bonds_angstrom": {"Al160–O274": 2.0, "Al171–O250": 1.9, "Al174–O274": 1.9, "Al190–O274": 1.83}, "broken_bonds_angstrom": {"Al190–O250": 3.36}}, {"eV_higher": 1.17, "net_spin_moment_mu_B": 1, "new_bonds_angstrom": {"Al175–O214": 1.97, "Al183–O274": 1.83, "Al190–O274": 1.92, "Al193–O236": 1.96}, "broken_bonds_angstrom": {"Al191–O214": 2.54}}]}}, {"charge": "−2", "formation_energy_eV": {"HSE06": 5.13, "HISS": 6.1, "r²SCAN": 3.14}, "in_HSE06": {"net_spin_moment_mu_B": 0, "atoms": [{"atom": "O274", "bonds_angstrom": {"Al190": 1.762, "Al174": 1.899, "Al160": 1.952}, "bond_angles_degrees": [96.0, 111.3, 120.9], "iao_charge": -0.88}, {"atom": "Zn43", "bonds_angstrom": {"O95": 1.88, "O217": 1.893, "O117": 2.174, "O141": 2.195, "O235": 2.267}, "iao_charge": 1.5, "iao_charge_in_the_clean_stack": 1.5}, {"atom": "O89", "bonds_angstrom": {"Zn47": 1.96, "Zn50": 1.979, "Zn37": 2.018, "Zn39": 2.116}, "bond_angles_degrees": [95.7, 100.9, 109.0, 110.7, 115.6, 121.4], "iao_charge": -1.41, "iao_charge_in_the_clean_stack": -1.41}, {"atom": "Al190", "bonds_angstrom": {"O196": 1.753, "O274": 1.762, "O272": 1.778, "O263": 1.79}, "bond_angles_degrees": [96.9, 98.6, 107.7, 111.8, 112.3, 127.3], "iao_charge": 1.32, "iao_charge_in_the_clean_stack": 1.33}, {"atom": "O250", "bonds_angstrom": {"Al160": 1.776, "Al171": 1.86, "Al174": 1.983}, "bond_angles_degrees": [92.7, 99.0, 109.8], "iao_charge": -0.89, "iao_charge_in_the_clean_stack": -0.88}], "new_bonds_angstrom": {"Zn43–O235": 2.27, "Al160–O274": 1.95, "Al171–O250": 1.86, "Al174–O274": 1.9, "Al190–O274": 1.76}, "broken_bonds_angstrom": {"Zn43–O89": 2.75, "Al190–O250": 3.45}, "largest_move_of_a_host_atom_angstrom": {"within 5 Å": 1.98, "beyond": 0.38}, "included_correction_for_periodic_images_eV": 0.4, "near_atoms_angstrom": {"O274": [0.13, 0.34, 0.04], "Al174": [0.75, -1.0, -1.16], "Al160": [-1.76, -0.14, -0.09], "Al190": [0.98, 0.26, 1.57], "O250": [-0.98, -1.69, -0.48], "O272": [0.1, -1.1, 2.3], "Al162": [-0.26, 1.61, -1.97], "O220": [-1.86, 1.26, -1.26], "Al171": [-0.2, -2.4, 1.04], "O243": [1.33, -2.31, -0.04], "O213": [0.2, 0.06, -2.7], "O73": [1.1, 2.38, -1.05], "O263": [0.83, 2.0, 1.99], "O246": [2.55, -0.18, -1.5], "O196": [2.65, -0.23, 1.37], "O268": [-2.63, 0.09, 1.51], "Al183": [0.62, 2.97, 0.51], "O134": [-3.38, -0.97, -0.51], "O217": [-3.28, -3.25, 4.92], "O235": [-2.87, 4.95, 4.9], "O141": [-1.98, -2.37, 7.0], "Zn43": [-2.74, -4.33, 6.37], "Zn39": [5.38, -3.24, 6.72], "O117": [-4.8, -4.99, 6.18], "Zn37": [-2.83, -2.28, 8.81], "O95": [-2.16, 5.47, 7.7], "O89": [-4.38, -3.52, 8.42], "Zn50": [-3.83, -5.38, 8.78], "Zn47": [5.29, -3.43, 9.86]}}, "change of HSE06's formation energy in a cell of twice the area, eV": -0.15}], "to_add_to_HSE06's_formation_energies_eV": {"with O from amorphous Al₂O₃ that is in equilibrium with the element Al": 5.0}, "charges_tried_and_not_held": {"HSE06": {"+1": "the charge or a change of bonds went elsewhere in the stack"}, "r²SCAN": {"+1": "a hole lay in the stack's own filled states, wholly or in part"}}, "agreement_of_the_functionals": {"formation_energies_of_one_sign": "3 of 3"}, "run_times": ["r²SCAN relaxation in our DFT code, 25 runs (273 to 274 atoms): 41 to 1,620 s each on 16 vCPUs (AMD EPYC, AMD EPYC 9755, Intel Xeon, Intel Xeon 6975P-C).", "search of the defect's forms with the learned potential PET-MAD, 2 runs (274 atoms): 461 to 779 s each on 16 vCPUs (AMD EPYC, Intel Xeon).", "r²SCAN single point with a search for lower states in our DFT code, 5 runs (273 to 274 atoms): 156 to 544 s each on 16 vCPUs (AMD EPYC, Intel Xeon).", "r²SCAN rough single points on the proposed forms in our DFT code, 8 runs (274 atoms): 125 to 356 s each on 16 vCPUs (AMD EPYC, Intel Xeon, Intel Xeon 6975P-C).", "relaxations with a learned potential, and not DFT, 6 runs (274 atoms): 9 to 21 s each on one shared H100.", "HSE06 relaxation in our DFT code, 4 runs (273 to 274 atoms): 400 to 485 s each on 16 vCPUs (AMD EPYC, Intel Xeon).", "HSE06 single point with a search for lower states in our DFT code, 4 runs (273 to 274 atoms): 607 to 2,849 s each on 32 vCPUs (AMD EPYC, Intel Xeon).", "HSE06 relaxation in our DFT code, 2 runs (274 atoms): 2,163 to 2,926 s each on 32 vCPUs (Intel Xeon).", "HISS single point with a search for lower states in our DFT code, 3 runs (274 atoms): 55 to 70 s each on one H100.", "HISS single point with a search for lower states in our DFT code (273 atoms): 625 s on 32 vCPUs (AMD EPYC).", "TASK single point with a search for lower states in our DFT code, 3 runs (274 atoms): 13 to 16 s each on one H100.", "TASK single point with a search for lower states in our DFT code (273 atoms): 135 s on 16 vCPUs (AMD EPYC).", "HSE06 single point with a search for lower states in our DFT code (274 atoms): 73 s on one H100.", "r²SCAN relaxation in our DFT code (273 atoms): 15 s on one H100.", "HSE06 relaxation in our DFT code (546 atoms): 30 s on one H200.", "HSE06 relaxation in our DFT code, 3 runs (547 atoms): 44 to 102 s each on one H100."]}